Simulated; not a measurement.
{"formula": "Ru2HfGa", "space_group": "Fm-3m", "property": "Bader charges", "method": {"name": "r²SCAN, with Bader's analysis of the density", "program": "our DFT code", "known_error": "In our tests on over 100 crystals, our DFT code's and VASP's mean charges of an element differed by 0.01 e in the median, and by about 0.3 e at most, in perchlorates, where our DFT code's match a calculation with all the electrons."}, "notes": ["A Bader charge is not an oxidation state: in a salt it's usually smaller, and in an alloy it also counts how the atoms share the space.", "Our own script averages the atoms' charges, and gives any maximum of the density on a bond between two like atoms of a non-metal or metalloid to those atoms.", "Electrons between the atoms, as in an electride, count as an atom's unless the density has a maximum there.", "The values leave out spin–orbit coupling."], "structure": {"cell": {"a": 6.235}, "sites": [["Ru", "8c", 0.25, 0.25, 0.25], ["Hf", "4a", 0, 0, 0], ["Ga", "4b", 0.5, 0.5, 0.5]], "relaxed_in": "r²SCAN", "starting_structure": "a calculated one from the Materials Project"}, "values": {"mean_charges_e": {"Ru": -0.94, "Hf": 1.6, "Ga": 0.29}, "mean_basin_volumes_Å3": {"Ru": 18.0, "Hf": 12.0, "Ga": 12.5}}, "ground_state": {"method": "r²SCAN", "program": "our DFT code", "energy_above_hull_meV_per_atom": 17, "magnetic_order": "none"}, "run_times": {"this_property": ["Our DFT code, r²SCAN single point with Bader charges (4 atoms, 15×15×15 k-mesh): 18 s on 4 vCPUs (Intel Xeon)."]}}